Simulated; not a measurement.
{"fragment": "SiCl3F", "formula": "SiCl3F", "face": "TaSi₂(10-12)", "about": "Part of a network of reactions for the thermal atomic layer deposition of TaSi2 on itself. The slab was cut from the crystal at rev-vdW-DF2's lattice (a = 4.800, c = 6.586 Å), and is 7.6 Å thick, with its lowest 52% of atoms held and Si outermost. In rev-vdW-DF2 it had the lowest surface energy of 24 endings of 6 low-index faces that aren't polar, each in its smallest cell, at chemical potentials midway between those of the film's equilibria with its two neighbouring solids. In rev-vdW-DF2's tests of this slab with Cl, CO and an adatom, a finer k-mesh than the energies' moved an energy of adsorption by up to 0.009 eV (0.6%), a wider cell (where the site was the same) by 0.01 eV (0.7%), and more held layers by 0.06 eV (3.8%), where the percentages are of those energies' mean size.", "method": "Plane-wave PAW DFT. rev-vdW-DF2 made the structures and vibrations, from starts that learned potentials proposed, and r²SCAN+rVV10, optB88-vdW and RPBE are single points on those structures. optB88-vdW is close kin to rev-vdW-DF2, so their agreement shows little, and RPBE has no dispersion, so it binds large fragments too weakly. A star marks what is adsorbed. Each fragment is alone in its cell on a clean face, where a film that grows is crowded and rough. Energies are electronic, with no zero-point energy unless they say so. The slab is Ta27Si60, with its lowest 45 atoms held, in a cell of 1.53 nm² by 25 Å, with a dipole correction. Its k-mesh is 2×2 shifted for structures and 3×3 shifted for energies, which are extrapolated from a Gaussian smearing of 0.2 eV. Each energy had a search for lower electronic states. rev-vdW-DF2's also tested for a magnet, and the other methods have spin only where it found one. Free molecules and solids were relaxed in rev-vdW-DF2 too, in cells and meshes of their own, and each method has one cutoff for them and the slab. Atoms count as bonded within 1.22 times the sum of their covalent radii plus 0.1 Å, and hollows of different stacking aren't told apart. Wavenumbers are with the slab held still, so by the reduced mass the stretch of a bond to one of its atoms is too low, by up to about half where that atom is much the lighter.", "search": "The learned potential PET-MAD relaxed 112 starts, which were made by bringing the free molecule down onto the face, so a form that lies behind a barrier isn't among them. It then tried 96 changes to the lowest. Another learned potential relaxed 144 more starts. DFT relaxed 5 of the proposed structures.", "known_errors": ["Against 9 binding energies of H, O and small molecules on Ru, Rh and Ir, derived from measurements, the mean absolute error was 0.33 eV (29% of the mean size) in rev-vdW-DF2, 0.49 (43%) in r²SCAN+rVV10, 0.33 (29%) in optB88-vdW and 0.29 (25%) in RPBE. In rev-vdW-DF2, all of them were too strong. RPBE's error is mostly that of NH₃ and two alkanes, which it binds too weakly or not at all. In rev-vdW-DF2, 7 differences between them of over 0.2 eV (0.61 on average) were 25% off, and 100% had the right sign. So rev-vdW-DF2 missed our pass mark (0.2 eV and 25%, with differences under 50% off and 85% right in sign). Trends between faces are barely tested. No measured case had a halogen, a precursor or a large ligand, or was on Mo or a compound.", "A random 75 early fragments were searched again, about three times as hard and from another seed. In rev-vdW-DF2 that found a state over 0.1 eV lower (3% of a mean formation energy) in 6 of them, by at most 0.8 eV. The larger ones among them had had about 50 to 65 starts on PET-MAD, where later ones have 112."], "adsorption_energy_eV": {"reaction": "SiCl3F(g) → SiCl3F*", "rev-vdW-DF2": -0.4, "r²SCAN+rVV10": -0.41, "optB88-vdW": -0.5, "RPBE": 0.22, "range": "0.72 eV, 188% of their mean size (0.10 eV without RPBE)", "signs": "differ, but only by RPBE's"}, "formation_energy_eV": {"reaction": "HF(g) + SiH4(g) + 3 HCl(g) → SiCl3F* + 4 H2(g)", "rev-vdW-DF2": -4.03, "r²SCAN+rVV10": -4.27, "optB88-vdW": -4.27, "RPBE": -3.0, "range": "1.27 eV, 33% of their mean size (0.24 eV without RPBE)", "signs": "agree"}, "desorption": {"about": "Whole, by detailed balance with an ideal gas, assuming that every collision sticks with no barrier, on 15 sites a nm². It may react sooner. The adsorbate's atoms vibrate harmonically on a rigid slab, with imaginary modes and those under 50 cm⁻¹ raised to that, which understates the entropy of what is loosely bound.", "°C": [200, 300, 400], "rev-vdW-DF2_zero_point_change_on_adsorbing_eV": 0.02, "free_energy_of_adsorption_at_10_Pa_eV": {"rev-vdW-DF2": [0.81, 1.05, 1.28], "r²SCAN+rVV10": [0.81, 1.04, 1.28], "optB88-vdW": [0.71, 0.94, 1.18]}, "log10_rate_constant_per_s": {"rev-vdW-DF2": [12.5, 13.0, 13.4], "r²SCAN+rVV10": [12.4, 12.9, 13.3], "optB88-vdW": [11.3, 12.1, 12.6], "range": [1.2, 0.9, 0.8]}, "unbound_at_this_structure_or_too_weakly_bound_for_a_rate_in": ["RPBE"]}, "in_rev-vdW-DF2": {"bonded": "no bond to the slab", "bonds_to_the_slab_Å": "none, and the nearest contact is 3.73 Å", "own_bonds_Å": {"F1–Si2": 1.59, "Si2–Cl3": 2.03, "Si2–Cl4": 2.03, "Si2–Cl5": 2.03}, "bader_charge_e": -0.04, "bader_charges_e": {"F1": -0.84, "Si2": 3.0, "Cl3": -0.73, "Cl4": -0.74, "Cl5": -0.73}, "work_function_eV": {"clean": 4.94, "with_it": 5.0}, "largest_move_of_a_slab_atom_Å": 0.02, "wavenumbers_cm-1": "6 10 21 34 36 37 154 155 220 261 261 435 597 600 900", "poses_and_their_eV_above_it_on_the_structures_mesh": [["no bond to the slab", 0.0], ["no bond to the slab", 0.06]], "structure_Å": "F1 0.00 0.00 5.17; Si2 -0.04 0.13 3.59; Cl3 -1.67 1.21 3.07; Cl4 -0.14 -1.74 2.79; Cl5 1.66 1.06 2.99"}, "run_times": ["a search for a fragment's poses with the learned potential PET-MAD (92 atoms): 499 s on 16 vCPUs (AMD EPYC).", "relaxations with a learned potential, and not DFT (92 atoms): 18 s on one shared H100.", "rev-vdW-DF2 relaxation of a slab, 6 runs (87 to 92 atoms): 36 to 455 s each on 16 vCPUs (AMD EPYC).", "rev-vdW-DF2 single point on a slab, with a search for lower electronic states, 3 runs (87 to 92 atoms): 24 to 544 s each on 16 vCPUs (AMD EPYC).", "r²SCAN+rVV10 single point on a slab, with a search for lower electronic states, 2 runs (87 to 92 atoms): 135 to 276 s each on 16 vCPUs (AMD EPYC).", "optB88-vdW single point on a slab, with a search for lower electronic states, 2 runs (87 to 92 atoms): 43 to 108 s each on 16 vCPUs (AMD EPYC).", "RPBE single point on a slab, with a search for lower electronic states, 2 runs (87 to 92 atoms): 48 to 82 s each on 16 vCPUs (AMD EPYC).", "rev-vdW-DF2 force constants of an adsorbate by finite differences in the DFT code (92 atoms): 761 s on 16 vCPUs (AMD EPYC)."]}